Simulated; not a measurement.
{"formula": "Sc3Ni2Ag3", "space_group": "P-62m", "property": "orbital make-up of the electronic states", "method": {"name": "r²SCAN, with Löwdin's projections of the states", "program": "our DFT code", "known_error": "In our tests on 61 crystals, our DFT code and VASP agreed within 0.05 eV on a centre and 1 point on a share nine times in ten, but another choice of orbitals often changes a share by 10 to 60% of itself, and typically moves a centre by 0.1 eV, or by 0.3 for an early metal's d and 0.7 for a metal's p."}, "notes": ["Our DFT code projects the states on free atoms' orbitals, made orthogonal by Löwdin's method, and our own script averages over energy, so counts and shares are approximate.", "A shell's centre is the mean energy of the middle 80% of its filled states, over all its element's atoms, and its marks are the means around their 10% and 90% points. Its count includes its share of the bonds, so a formally empty shell has one too.", "Energies are from the Fermi level, and states are counted down to −12 eV, or −17 for Sc 3d. A shell may have gaps between its marks, so its centre is a mean and needn't be a level. Weight in a distant band can pull a mark far out, and the centre too.", "Densities of states are of both spins, and are converged to about 5%, except beside narrow peaks and in dips. Those at the Fermi level are averaged over about 0.1 eV, so beside a steep edge they take in its tail.", "The rest of the states lies in shells that aren't named, such as most elements' outer s, or in no orbital, as between the atoms. Most metals' empty p shells aren't projected on, so their neighbours' counts and shares take in part of that weight.", "The d shell of Sc is wide enough to take in part of the neighbours' states, so its weight in the filled states and at the Fermi level can be too high."], "structure": {"cell": {"a": 7.045, "c": 3.223}, "sites": [["Sc", "3f", 0.4212, 0, 0], ["Ni", "2d", "1/3", "2/3", 0.5], ["Ag", "3g", 0.7683, 0, 0.5]], "relaxed_in": "r²SCAN", "starting_structure": "a calculated one from the Alexandria database"}, "values": {"filled_shells": {"Sc 3d": {"electrons_per_atom": 1.9, "centre_eV": -2.03, "lower_mark_eV": -5.0, "upper_mark_eV": -0.2}, "Ni 3d": {"electrons_per_atom": 8.9, "centre_eV": -1.96, "lower_mark_eV": -2.7, "upper_mark_eV": -1.3}, "Ag 4d": {"electrons_per_atom": 9.8, "centre_eV": -5.2, "lower_mark_eV": -5.9, "upper_mark_eV": -4.1}}, "states_at_the_fermi_level_per_eV_per_atom": 0.78, "mean_states_per_eV_per_atom_in_ranges_from_the_fermi_level": {"−1.5 to 0 eV": 0.54, "−0.3 to 0 eV": 0.62, "0 to 0.3 eV": 0.61, "0 to 1.5 eV": 0.8}, "shares_at_the_fermi_level_percent": {"Sc 3d": 53, "Ni 3d": 10, "Ag 4d": 2, "the rest": 34}, "states_at_the_fermi_level_per_eV_per_atom_of_its_element": {"Sc 3d": 1.11, "Ni 3d": 0.32, "Ag 4d": 0.05}}, "ground_state": {"method": "r²SCAN", "program": "our DFT code", "energy_above_hull_meV_per_atom": 36, "magnetic_order": "none"}, "notes_on_the_results": {"notes": ["Within 1.5 eV of the Fermi level the density of states, per eV and atom and averaged over about 0.1 eV, is highest (1.68) at +1.40 eV. Within 1.5 eV of the Fermi level it is lowest (0.41) at −0.40 eV."]}, "run_times": {"this_property": ["Our DFT code, r²SCAN single point with density of states (8 atoms, 396 k-points, 2,420-point k-mesh for the density of states): 50 s on 4 vCPUs (AMD EPYC)."]}}